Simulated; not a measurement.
{"material": "amorphous Sc₀.₆Ga₀.₄O₁.₅ on GaN", "family": "amorphous insulators on GaN and silicon carbide", "design": {"channel": "GaN", "host": "Sc", "guest": "Ga", "share": 0.4, "nitrogen": 0}, "what": "one periodic stack of amorphous Sc₀.₆Ga₀.₄O₁.₅ and GaN(0001), with two interfaces", "formula": "Ga139Sc29H18N120O81", "method": "Quenched from the melt with the learned potential PET-MAD, and partly relaxed in r²SCAN with the channel's inner planes held. The barriers use this stack's line-up, HSE06 edges for the channel, and dielectric-dependent PBE0 edges for the vibrating glass. The channel is two mirrored halves, whose backs are capped with hydrogen and face each other across a gap.", "check_against_measurements": {"summary": "Barriers for holes were compared with 18 photoemission values from three groups, mostly of simple oxides on GaN. A change of insulator within one group's values was 0.63 eV off, against 1.03 eV for predicting no change, but among the metal oxides alone it was hardly better than predicting no change. Barriers for electrons failed the same check (1.6 eV off, no better than no change), and oxynitrides, the interface's own dipole and the other properties are unchecked.", "properties": {"barrier for holes": {"bar": "missed, with an error in a change of 0.63 eV, where 0.5 was allowed and predicting no change gives 1.03", "least_change_taken_as_resolved": "0.65 eV"}}, "failed": {"barrier for electrons": "an error in a change of 1.63 eV, against a bar of 0.50 and 1.60 for predicting no change"}}, "known_limit": "Against 12 measured cases on GaN and SiC, ten of this method's conduction edges were within about 0.8 eV, as often high as low. MgO's was about 3 eV too low, and that of an oxide of Al and Ti 1.5 eV too high. So a change in the barrier for electrons between insulators was no better than predicting none.", "caveats": ["By our own rule, a cell is partly crystallised if its cations' strongest Bragg peak is over half a perfect crystal's. Glassy ones have 0.15 to 0.4 of it, and some lie between.", "The hybrid's gaps of these glasses can miss those of real films by about 2 eV either way. Silica's is 9.9 eV against a measured 8.9 (Afanas'ev and Stesmans, 2000), and MgO's barriers on GaN are 2.3 eV for holes and 0.1 for electrons, against a measured 1.2 and 2.8 (Supardan and colleagues, 2019)."], "quench_ps": 13.8, "partly_crystallised": false, "strongest_bragg_peak_of_the_cations": 0.357, "barriers_ev": {"electrons": 1.402, "holes": 0.878}, "r2scan_gap_at_one_k_point_ev": 2.369, "largest_force_left_ev_angstrom": 0.069, "structure_from_learned_potential": {"lattice_angstrom": [[9.567, 5.524, 0.0], [-9.567, 5.524, 0.0], [0.0, 0.0, 46.362]], "sites_fractional": [["Ga", 0.0006, 0.4983, 0.605], ["Ga", 0.1669, 0.8333, 0.605], ["Ga", 0.0001, 0.9993, 0.6064], ["Ga", 0.1687, 0.3336, 0.6053], ["Ga", 0.3335, 0.6639, 0.6044], ["Ga", 0.3347, 0.1669, 0.6055], ["Ga", 0.4993, 0.4994, 0.6051], ["Ga", 0.6687, 0.8329, 0.6056], ["Ga", 0.5003, 0.9999, 0.6033], ["Ga", 0.6654, 0.3333, 0.6039], ["Ga", 0.8309, 0.6669, 0.6048], ["Ga", 0.8358, 0.1671, 0.6054], ["N", 0.1669, 0.6665, 0.5916], ["N", 0.3333, 0.0005, 0.5909], ["N", 0.1666, 0.1649, 0.5921], ["N", 0.3334, 0.4974, 0.5906], ["N", 0.5019, 0.8331, 0.5911], ["N", 0.4987, 0.3331, 0.591], ["N", 0.6649, 0.6657, 0.5913], ["N", 0.8347, 0.9998, 0.5917], ["N", 0.6689, 0.1674, 0.5911], ["N", 0.8336, 0.5011, 0.5913], ["N", 0.9988, 0.8329, 0.5916], ["N", 0.0018, 0.3321, 0.5912], ["Ga", 0.1667, 0.6667, 0.5493], ["Ga", 0.3331, 0.0003, 0.549], ["Ga", 0.1665, 0.1663, 0.5497], ["Ga", 0.3333, 0.4993, 0.549], ["Ga", 0.5005, 0.8331, 0.5491], ["Ga", 0.4995, 0.3333, 0.549], ["Ga", 0.6663, 0.6665, 0.5492], ["Ga", 0.8337, 1.0, 0.5495], ["Ga", 0.6674, 0.1669, 0.549], ["Ga", 0.8336, 0.5004, 0.5492], ["Ga", 0.9998, 0.8336, 0.5494], ["Ga", 0.0004, 0.333, 0.5492], ["N", 0.0, 0.5, 0.5354], ["N", 0.1667, 0.8333, 0.5354], ["N", 0.0, 0.0, 0.5354], ["N", 0.1667, 0.3333, 0.5354], ["N", 0.3333, 0.6667, 0.5354], ["N", 0.3333, 0.1667, 0.5354], ["N", 0.5, 0.5, 0.5354], ["N", 0.6667, 0.8333, 0.5354], ["N", 0.5, 0.0, 0.5354], ["N", 0.6667, 0.3333, 0.5354], ["N", 0.8333, 0.6667, 0.5354], ["N", 0.8333, 0.1667, 0.5354], ["Ga", 0.0, 0.5, 0.4931], ["Ga", 0.1667, 0.8333, 0.4931], ["Ga", 0.0, 0.0, 0.4931], ["Ga", 0.1667, 0.3333, 0.4931], ["Ga", 0.3333, 0.6667, 0.4931], ["Ga", 0.3333, 0.1667, 0.4931], ["Ga", 0.5, 0.5, 0.4931], ["Ga", 0.6667, 0.8333, 0.4931], ["Ga", 0.5, 0.0, 0.4931], ["Ga", 0.6667, 0.3333, 0.4931], ["Ga", 0.8333, 0.6667, 0.4931], ["Ga", 0.8333, 0.1667, 0.4931], ["N", 0.1667, 0.6667, 0.4793], ["N", 0.3333, 1.0, 0.4793], ["N", 0.1667, 0.1667, 0.4793], ["N", 0.3333, 0.5, 0.4793], ["N", 0.5, 0.8333, 0.4793], ["N", 0.5, 0.3333, 0.4793], ["N", 0.6667, 0.6667, 0.4793], ["N", 0.8333, 1.0, 0.4793], ["N", 0.6667, 0.1667, 0.4793], ["N", 0.8333, 0.5, 0.4793], ["N", 0.0, 0.8333, 0.4793], ["N", 1.0, 0.3333, 0.4793], ["Ga", 0.1667, 0.6667, 0.4371], ["Ga", 0.3333, 1.0, 0.4371], ["Ga", 0.1667, 0.1667, 0.4371], ["Ga", 0.3333, 0.5, 0.4371], ["Ga", 0.5, 0.8333, 0.4371], ["Ga", 0.5, 0.3333, 0.4371], ["Ga", 0.6667, 0.6667, 0.4371], ["Ga", 0.8333, 1.0, 0.4371], ["Ga", 0.6667, 0.1667, 0.4371], ["Ga", 0.8333, 0.5, 0.4371], ["Ga", 0.0, 0.8333, 0.4371], ["Ga", 1.0, 0.3333, 0.4371], ["N", 0.0, 0.5, 0.4233], ["N", 0.1667, 0.8333, 0.4233], ["N", 0.0, 0.0, 0.4233], ["N", 0.1667, 0.3333, 0.4233], ["N", 0.3333, 0.6667, 0.4233], ["N", 0.3333, 0.1667, 0.4233], ["N", 0.5, 0.5, 0.4233], ["N", 0.6667, 0.8333, 0.4233], ["N", 0.5, 0.0, 0.4233], ["N", 0.6667, 0.3333, 0.4233], ["N", 0.8333, 0.6667, 0.4233], ["N", 0.8333, 0.1667, 0.4233], ["Ga", 0.0, 0.5, 0.3811], ["Ga", 0.1667, 0.8333, 0.3811], ["Ga", 0.0, 0.0, 0.3811], ["Ga", 0.1667, 0.3333, 0.3811], ["Ga", 0.3333, 0.6667, 0.3811], ["Ga", 0.3333, 0.1667, 0.3811], ["Ga", 0.5, 0.5, 0.3811], ["Ga", 0.6667, 0.8333, 0.3811], ["Ga", 0.5, 0.0, 0.3811], ["Ga", 0.6667, 0.3333, 0.3811], ["Ga", 0.8333, 0.6667, 0.3811], ["Ga", 0.8333, 0.1667, 0.3811], ["N", 0.1667, 0.6667, 0.3673], ["N", 0.3333, 1.0, 0.3673], ["N", 0.1667, 0.1667, 0.3673], ["N", 0.3333, 0.5, 0.3673], ["N", 0.5, 0.8333, 0.3673], ["N", 0.5, 0.3333, 0.3673], ["N", 0.6667, 0.6667, 0.3673], ["N", 0.8333, 1.0, 0.3673], ["N", 0.6667, 0.1667, 0.3673], ["N", 0.8333, 0.5, 0.3673], ["N", 0.0, 0.8333, 0.3673], ["N", 1.0, 0.3333, 0.3673], ["H", 0.3333, 1.0, 0.3453], ["H", 0.1667, 0.1667, 0.3453], ["H", 0.3333, 0.5, 0.3453], ["H", 0.5, 0.8333, 0.3453], ["H", 0.6667, 0.6667, 0.3453], ["H", 0.6667, 0.1667, 0.3453], ["H", 0.8333, 0.5, 0.3453], ["H", 0.0, 0.8333, 0.3453], ["H", 1.0, 0.3333, 0.3453], ["Ga", 0.0012, 0.5019, 0.0064], ["Ga", 0.1576, 0.8443, 0.0006], ["Ga", 0.0106, 0.9907, 0.0012], ["Ga", 0.1715, 0.3344, 0.9997], ["Ga", 0.3387, 0.6681, 0.9986], ["Ga", 0.3387, 0.1665, 0.9993], ["Ga", 0.5021, 0.4985, 0.9996], ["Ga", 0.6701, 0.8329, 0.001], ["Ga", 0.5001, 0.9987, 0.0006], ["Ga", 0.6678, 0.3276, 0.9979], ["Ga", 0.8286, 0.661, 0.9981], ["Ga", 0.8347, 0.1645, 0.9989], ["N", 0.169, 0.674, 0.0108], ["N", 0.3329, 0.9985, 0.0138], ["N", 0.1707, 0.1669, 0.0132], ["N", 0.3355, 0.501, 0.014], ["N", 0.5009, 0.8331, 0.014], ["N", 0.5049, 0.3329, 0.0135], ["N", 0.6658, 0.6647, 0.0139], ["N", 0.8432, 0.001, 0.0124], ["N", 0.6688, 0.1644, 0.0139], ["N", 0.8312, 0.4946, 0.0137], ["N", 0.9873, 0.8188, 0.017], ["N", 0.0024, 0.3337, 0.013], ["Ga", 0.1691, 0.6696, 0.0559], ["Ga", 0.3339, 0.0005, 0.056], ["Ga", 0.1678, 0.1669, 0.0557], ["Ga", 0.3345, 0.5004, 0.0558], ["Ga", 0.5003, 0.8334, 0.0559], ["Ga", 0.5009, 0.3335, 0.0555], ["Ga", 0.6668, 0.6662, 0.0557], ["Ga", 0.8348, 1.0, 0.0554], ["Ga", 0.667, 0.1671, 0.0557], ["Ga", 0.8309, 0.4996, 0.0562], ["Ga", 0.9977, 0.831, 0.0575], ["Ga", 0.0002, 0.3316, 0.0563], ["N", 0.0, 0.5, 0.0698], ["N", 0.1667, 0.8333, 0.0698], ["N", 0.0, 0.0, 0.0698], ["N", 0.1667, 0.3333, 0.0698], ["N", 0.3333, 0.6667, 0.0698], ["N", 0.3333, 0.1667, 0.0698], ["N", 0.5, 0.5, 0.0698], ["N", 0.6667, 0.8333, 0.0698], ["N", 0.5, 0.0, 0.0698], ["N", 0.6667, 0.3333, 0.0698], ["N", 0.8333, 0.6667, 0.0698], ["N", 0.8333, 0.1667, 0.0698], ["Ga", 0.0, 0.5, 0.112], ["Ga", 0.1667, 0.8333, 0.112], ["Ga", 0.0, 0.0, 0.112], ["Ga", 0.1667, 0.3333, 0.112], ["Ga", 0.3333, 0.6667, 0.112], ["Ga", 0.3333, 0.1667, 0.112], ["Ga", 0.5, 0.5, 0.112], ["Ga", 0.6667, 0.8333, 0.112], ["Ga", 0.5, 0.0, 0.112], ["Ga", 0.6667, 0.3333, 0.112], ["Ga", 0.8333, 0.6667, 0.112], ["Ga", 0.8333, 0.1667, 0.112], ["N", 0.1667, 0.6667, 0.1258], ["N", 0.3333, 1.0, 0.1258], ["N", 0.1667, 0.1667, 0.1258], ["N", 0.3333, 0.5, 0.1258], ["N", 0.5, 0.8333, 0.1258], ["N", 0.5, 0.3333, 0.1258], ["N", 0.6667, 0.6667, 0.1258], ["N", 0.8333, 1.0, 0.1258], ["N", 0.6667, 0.1667, 0.1258], ["N", 0.8333, 0.5, 0.1258], ["N", 0.0, 0.8333, 0.1258], ["N", 1.0, 0.3333, 0.1258], ["Ga", 0.1667, 0.6667, 0.1681], ["Ga", 0.3333, 1.0, 0.1681], ["Ga", 0.1667, 0.1667, 0.1681], ["Ga", 0.3333, 0.5, 0.1681], ["Ga", 0.5, 0.8333, 0.1681], ["Ga", 0.5, 0.3333, 0.1681], ["Ga", 0.6667, 0.6667, 0.1681], ["Ga", 0.8333, 1.0, 0.1681], ["Ga", 0.6667, 0.1667, 0.1681], ["Ga", 0.8333, 0.5, 0.1681], ["Ga", 0.0, 0.8333, 0.1681], ["Ga", 1.0, 0.3333, 0.1681], ["N", 0.0, 0.5, 0.1819], ["N", 0.1667, 0.8333, 0.1819], ["N", 0.0, 0.0, 0.1819], ["N", 0.1667, 0.3333, 0.1819], ["N", 0.3333, 0.6667, 0.1819], ["N", 0.3333, 0.1667, 0.1819], ["N", 0.5, 0.5, 0.1819], ["N", 0.6667, 0.8333, 0.1819], ["N", 0.5, 0.0, 0.1819], ["N", 0.6667, 0.3333, 0.1819], ["N", 0.8333, 0.6667, 0.1819], ["N", 0.8333, 0.1667, 0.1819], ["Ga", 0.0, 0.5, 0.2241], ["Ga", 0.1667, 0.8333, 0.2241], ["Ga", 0.0, 0.0, 0.2241], ["Ga", 0.1667, 0.3333, 0.2241], ["Ga", 0.3333, 0.6667, 0.2241], ["Ga", 0.3333, 0.1667, 0.2241], ["Ga", 0.5, 0.5, 0.2241], ["Ga", 0.6667, 0.8333, 0.2241], ["Ga", 0.5, 0.0, 0.2241], ["Ga", 0.6667, 0.3333, 0.2241], ["Ga", 0.8333, 0.6667, 0.2241], ["Ga", 0.8333, 0.1667, 0.2241], ["N", 0.1667, 0.6667, 0.2379], ["N", 0.3333, 1.0, 0.2379], ["N", 0.1667, 0.1667, 0.2379], ["N", 0.3333, 0.5, 0.2379], ["N", 0.5, 0.8333, 0.2379], ["N", 0.5, 0.3333, 0.2379], ["N", 0.6667, 0.6667, 0.2379], ["N", 0.8333, 1.0, 0.2379], ["N", 0.6667, 0.1667, 0.2379], ["N", 0.8333, 0.5, 0.2379], ["N", 0.0, 0.8333, 0.2379], ["N", 1.0, 0.3333, 0.2379], ["H", 0.3333, 1.0, 0.2599], ["H", 0.1667, 0.1667, 0.2599], ["H", 0.3333, 0.5, 0.2599], ["H", 0.5, 0.8333, 0.2599], ["H", 0.6667, 0.6667, 0.2599], ["H", 0.6667, 0.1667, 0.2599], ["H", 0.8333, 0.5, 0.2599], ["H", 0.0, 0.8333, 0.2599], ["H", 1.0, 0.3333, 0.2599], ["O", 0.8188, 0.6371, 0.9597], ["O", 0.0562, 0.7731, 0.9035], ["O", 0.9246, 0.6092, 0.8564], ["Sc", 0.5068, 0.9916, 0.7256], ["Sc", 0.5324, 0.6727, 0.9365], ["Ga", 0.3438, 0.0731, 0.8237], ["Sc", 0.246, 0.8914, 0.8788], ["O", 0.3481, 0.6551, 0.959], ["O", 0.2798, 0.3392, 0.7831], ["O", 0.6358, 0.1779, 0.7438], ["Sc", 0.6779, 0.6975, 0.8285], ["Ga", 0.4877, 0.8065, 0.8761], ["O", 0.462, 0.8187, 0.7489], ["Ga", 0.7959, 0.0151, 0.7805], ["O", 0.5097, 0.1736, 0.6909], ["O", 0.3756, 0.5441, 0.7431], ["O", 0.9685, 0.0824, 0.798], ["Sc", 0.3346, 0.9899, 0.669], ["Ga", 0.0067, 0.7308, 0.8251], ["O", 0.0043, 0.1737, 0.6893], ["O", 0.1647, 0.1575, 0.9152], ["O", 0.659, 0.8396, 0.9617], ["O", 0.3069, 0.9922, 0.9164], ["O", 0.4987, 0.6691, 0.8567], ["O", 0.5866, 0.9644, 0.8536], ["Sc", 0.0084, 0.0048, 0.8358], ["O", 0.3717, 0.1846, 0.9598], ["O", 0.4255, 0.9903, 0.8018], ["O", 0.5541, 0.8384, 0.9117], ["O", 0.835, 0.6783, 0.8065], ["O", 0.0008, 0.0005, 0.647], ["O", 0.6338, 0.5165, 0.8516], ["Ga", 0.6585, 0.6535, 0.6729], ["O", 0.4978, 0.9977, 0.6435], ["Ga", 0.2168, 0.4995, 0.9388], ["Ga", 0.8341, 0.8292, 0.734], ["O", 0.6586, 0.6346, 0.9074], ["O", 0.3514, 0.5018, 0.9128], ["Sc", 0.5208, 0.6868, 0.7695], ["Sc", 0.3652, 0.3603, 0.7396], ["O", 0.543, 0.3682, 0.7514], ["O", 0.3704, 0.8507, 0.6934], ["Sc", 0.754, 0.4448, 0.8383], ["Sc", 0.4832, 0.4838, 0.8797], ["O", 0.4984, 0.6583, 0.6881], ["Ga", 0.1826, 0.986, 0.7323], ["O", 0.6809, 0.3246, 0.9578], ["O", 0.5099, 0.4964, 0.9595], ["O", 0.8924, 0.2045, 0.9027], ["Sc", 0.6573, 0.9963, 0.9394], ["Sc", 0.6705, 0.1698, 0.6673], ["Ga", 0.4684, 0.1234, 0.9357], ["O", 0.326, 0.9679, 0.7458], ["O", 0.168, 0.8536, 0.6444], ["O", 0.0509, 0.4825, 0.9289], ["O", 0.18, 0.3395, 0.6456], ["Sc", 0.8558, 0.7479, 0.8892], ["O", 0.1852, 0.064, 0.809], ["O", 0.1071, 0.9421, 0.9715], ["O", 0.6927, 0.6807, 0.7525], ["Sc", 0.0019, 0.8273, 0.6693], ["Sc", 0.3085, 0.653, 0.7193], ["O", 0.825, 0.6688, 0.6455], ["O", 0.0749, 0.4599, 0.8612], ["Sc", 0.5987, 0.2069, 0.7843], ["O", 0.3899, 0.7205, 0.8058], ["O", 0.4736, 0.2561, 0.814], ["O", 0.6924, 0.0895, 0.7955], ["Sc", 0.1151, 0.9578, 0.9291], ["O", 0.8382, 0.8372, 0.8532], ["Ga", 0.7179, 0.5451, 0.7743], ["Sc", 0.3356, 0.3172, 0.9352], ["Sc", 0.5026, 0.8256, 0.6659], ["Ga", 0.4108, 0.3837, 0.8121], ["O", 0.1324, 0.7246, 0.8027], ["O", 0.1625, 0.6669, 0.7422], ["O", 0.8181, 0.8164, 0.6927], ["O", 0.8217, 0.3395, 0.6909], ["O", 0.4996, 0.4933, 0.6457], ["O", 0.6564, 0.0029, 0.6902], ["Sc", 0.8393, 0.5033, 0.6664], ["Sc", 0.0134, 0.3518, 0.6734], ["O", 0.9245, 0.9279, 0.9107], ["Sc", 0.169, 0.1738, 0.6724], ["O", 0.8237, 0.4682, 0.9074], ["O", 0.3421, 0.1726, 0.6461], ["O", 0.3314, 0.4159, 0.8444], ["O", 0.6784, 0.8328, 0.6458], ["Ga", 0.143, 0.1568, 0.7811], ["O", 0.1959, 0.4944, 0.6914], ["O", 0.5532, 0.5504, 0.797], ["O", 0.5061, 0.0089, 0.9608], ["O", 0.8214, 0.9813, 0.7438], ["O", 0.6669, 0.8453, 0.8008], ["O", 0.4913, 0.3459, 0.9087], ["O", 0.7603, 0.2684, 0.8546], ["O", 0.6551, 0.4841, 0.6886], ["Ga", 0.9951, 0.1129, 0.9], ["O", 0.3494, 0.3369, 0.6917], ["O", 0.3556, 0.6561, 0.643], ["O", 0.4106, 0.07, 0.8608], ["O", 0.9815, 0.476, 0.644], ["O", 0.9799, 0.6614, 0.6918], ["O", 0.8234, 0.1647, 0.9593], ["O", 0.1121, 0.8957, 0.8491], ["Ga", 0.3405, 0.5019, 0.6671], ["O", 0.1882, 0.3446, 0.9603], ["Sc", 0.8381, 0.3183, 0.9311], ["Ga", 0.9344, 0.2778, 0.8642], ["Ga", 0.9986, 0.6572, 0.7317], ["Sc", 0.2869, 0.8027, 0.7765], ["O", 0.0016, 0.1508, 0.8597], ["Ga", 0.5472, 0.9192, 0.8137], ["Sc", 0.8332, 0.0056, 0.6737], ["O", 0.2929, 0.7365, 0.8715], ["O", 0.6554, 0.3308, 0.6438], ["Sc", 0.6798, 0.4883, 0.9345], ["O", 0.1723, 0.9966, 0.6918], ["O", 0.8343, 0.1638, 0.6456], ["O", 0.617, 0.1403, 0.9109], ["O", 0.8274, 0.5226, 0.7441], ["Ga", 0.5958, 0.1245, 0.8708], ["Ga", 0.4964, 0.3306, 0.668], ["O", 0.006, 0.8318, 0.7405], ["Sc", 0.2873, 0.5769, 0.8416], ["Sc", 0.6736, 0.3522, 0.7227], ["O", 0.1892, 0.1484, 0.7433], ["O", 0.7357, 0.404, 0.7966], ["Sc", 0.0193, 0.575, 0.8921]]}, "structure_after_r2scan": {"lattice_angstrom": [[9.567, 5.524, 0.0], [-9.567, 5.524, 0.0], [0.0, 0.0, 46.362]], "sites_fractional": [["Ga", 0.9998, 0.4992, 0.6051], ["Ga", 0.166, 0.8345, 0.6051], ["Ga", 0.9993, 0.0006, 0.6065], ["Ga", 0.1679, 0.3348, 0.6054], ["Ga", 0.3329, 0.6647, 0.6045], ["Ga", 0.3339, 0.1681, 0.6055], ["Ga", 0.4987, 0.5004, 0.6051], ["Ga", 0.668, 0.8339, 0.6057], ["Ga", 0.4993, 0.0008, 0.6035], ["Ga", 0.6648, 0.3346, 0.604], ["Ga", 0.8305, 0.6681, 0.6049], ["Ga", 0.8348, 0.168, 0.6055], ["N", 0.1664, 0.6675, 0.5917], ["N", 0.3327, 0.0017, 0.591], ["N", 0.166, 0.1662, 0.5921], ["N", 0.3329, 0.4985, 0.5907], ["N", 0.5013, 0.8341, 0.5913], ["N", 0.4982, 0.3342, 0.591], ["N", 0.6644, 0.6668, 0.5914], ["N", 0.834, 0.0008, 0.5918], ["N", 0.6682, 0.1685, 0.5913], ["N", 0.833, 0.5021, 0.5914], ["N", 0.9983, 0.8342, 0.5917], ["N", 0.0011, 0.3331, 0.5913], ["Ga", 0.1666, 0.6669, 0.5495], ["Ga", 0.3331, 0.0004, 0.5491], ["Ga", 0.1664, 0.1665, 0.5498], ["Ga", 0.3332, 0.4995, 0.5491], ["Ga", 0.5005, 0.8333, 0.5493], ["Ga", 0.4994, 0.3334, 0.5491], ["Ga", 0.6662, 0.6667, 0.5493], ["Ga", 0.8336, 0.0001, 0.5497], ["Ga", 0.6674, 0.167, 0.5492], ["Ga", 0.8335, 0.5006, 0.5493], ["Ga", 0.9997, 0.8338, 0.5495], ["Ga", 0.0003, 0.3332, 0.5494], ["N", 0.0, 0.5, 0.5354], ["N", 0.1667, 0.8333, 0.5354], ["N", 0.0, 0.0, 0.5354], ["N", 0.1667, 0.3333, 0.5354], ["N", 0.3333, 0.6667, 0.5354], ["N", 0.3333, 0.1667, 0.5354], ["N", 0.5, 0.5, 0.5354], ["N", 0.6667, 0.8333, 0.5354], ["N", 0.5, 0.0, 0.5354], ["N", 0.6667, 0.3333, 0.5354], ["N", 0.8333, 0.6667, 0.5354], ["N", 0.8333, 0.1667, 0.5354], ["Ga", 0.0, 0.5, 0.4931], ["Ga", 0.1667, 0.8333, 0.4931], ["Ga", 0.0, 0.0, 0.4931], ["Ga", 0.1667, 0.3333, 0.4931], ["Ga", 0.3333, 0.6667, 0.4931], ["Ga", 0.3333, 0.1667, 0.4931], ["Ga", 0.5, 0.5, 0.4931], ["Ga", 0.6667, 0.8333, 0.4931], ["Ga", 0.5, 0.0, 0.4931], ["Ga", 0.6667, 0.3333, 0.4931], ["Ga", 0.8333, 0.6667, 0.4931], ["Ga", 0.8333, 0.1667, 0.4931], ["N", 0.1667, 0.6667, 0.4793], ["N", 0.3333, 1.0, 0.4793], ["N", 0.1667, 0.1667, 0.4793], ["N", 0.3333, 0.5, 0.4793], ["N", 0.5, 0.8333, 0.4793], ["N", 0.5, 0.3333, 0.4793], ["N", 0.6667, 0.6667, 0.4793], ["N", 0.8333, 1.0, 0.4793], ["N", 0.6667, 0.1667, 0.4793], ["N", 0.8333, 0.5, 0.4793], ["N", 0.0, 0.8333, 0.4793], ["N", 1.0, 0.3333, 0.4793], ["Ga", 0.1667, 0.6667, 0.4371], ["Ga", 0.3333, 1.0, 0.4371], ["Ga", 0.1667, 0.1667, 0.4371], ["Ga", 0.3333, 0.5, 0.4371], ["Ga", 0.5, 0.8333, 0.4371], ["Ga", 0.5, 0.3333, 0.4371], ["Ga", 0.6667, 0.6667, 0.4371], ["Ga", 0.8333, 1.0, 0.4371], ["Ga", 0.6667, 0.1667, 0.4371], ["Ga", 0.8333, 0.5, 0.4371], ["Ga", 0.0, 0.8333, 0.4371], ["Ga", 1.0, 0.3333, 0.4371], ["N", 0.0, 0.5, 0.4233], ["N", 0.1667, 0.8333, 0.4233], ["N", 0.0, 0.0, 0.4233], ["N", 0.1667, 0.3333, 0.4233], ["N", 0.3333, 0.6667, 0.4233], ["N", 0.3333, 0.1667, 0.4233], ["N", 0.5, 0.5, 0.4233], ["N", 0.6667, 0.8333, 0.4233], ["N", 0.5, 0.0, 0.4233], ["N", 0.6667, 0.3333, 0.4233], ["N", 0.8333, 0.6667, 0.4233], ["N", 0.8333, 0.1667, 0.4233], ["Ga", 0.0, 0.5, 0.3811], ["Ga", 0.1667, 0.8333, 0.3811], ["Ga", 0.0, 0.0, 0.3811], ["Ga", 0.1667, 0.3333, 0.3811], ["Ga", 0.3333, 0.6667, 0.3811], ["Ga", 0.3333, 0.1667, 0.3811], ["Ga", 0.5, 0.5, 0.3811], ["Ga", 0.6667, 0.8333, 0.3811], ["Ga", 0.5, 0.0, 0.3811], ["Ga", 0.6667, 0.3333, 0.3811], ["Ga", 0.8333, 0.6667, 0.3811], ["Ga", 0.8333, 0.1667, 0.3811], ["N", 0.1667, 0.6667, 0.3673], ["N", 0.3333, 1.0, 0.3673], ["N", 0.1667, 0.1667, 0.3673], ["N", 0.3333, 0.5, 0.3673], ["N", 0.5, 0.8333, 0.3673], ["N", 0.5, 0.3333, 0.3673], ["N", 0.6667, 0.6667, 0.3673], ["N", 0.8333, 1.0, 0.3673], ["N", 0.6667, 0.1667, 0.3673], ["N", 0.8333, 0.5, 0.3673], ["N", 0.0, 0.8333, 0.3673], ["N", 1.0, 0.3333, 0.3673], ["H", 0.3333, 1.0, 0.3453], ["H", 0.1667, 0.1667, 0.3453], ["H", 0.3333, 0.5, 0.3453], ["H", 0.5, 0.8333, 0.3453], ["H", 0.6667, 0.6667, 0.3453], ["H", 0.6667, 0.1667, 0.3453], ["H", 0.8333, 0.5, 0.3453], ["H", 0.0, 0.8333, 0.3453], ["H", 1.0, 0.3333, 0.3453], ["Ga", 0.9998, 0.5026, 0.006], ["Ga", 0.1566, 0.845, 0.0005], ["Ga", 0.0101, 0.9918, 0.001], ["Ga", 0.1706, 0.3353, 0.9997], ["Ga", 0.3375, 0.6685, 0.9987], ["Ga", 0.3382, 0.1672, 0.9987], ["Ga", 0.501, 0.4993, 0.9993], ["Ga", 0.6689, 0.8339, 0.0004], ["Ga", 0.499, 0.9989, 0.0006], ["Ga", 0.668, 0.3299, 0.9983], ["Ga", 0.8278, 0.6625, 0.998], ["Ga", 0.8327, 0.1648, 0.9988], ["N", 0.1681, 0.6746, 0.0111], ["N", 0.3322, 0.9996, 0.0138], ["N", 0.1707, 0.168, 0.0131], ["N", 0.3346, 0.5017, 0.0141], ["N", 0.5003, 0.8337, 0.0141], ["N", 0.5039, 0.3338, 0.0134], ["N", 0.6648, 0.666, 0.0138], ["N", 0.8423, 0.0016, 0.0123], ["N", 0.6674, 0.1649, 0.014], ["N", 0.8313, 0.4971, 0.014], ["N", 0.9871, 0.8203, 0.017], ["N", 0.0013, 0.3343, 0.013], ["Ga", 0.1689, 0.6697, 0.0558], ["Ga", 0.3338, 0.0008, 0.0559], ["Ga", 0.1679, 0.1671, 0.0555], ["Ga", 0.3345, 0.5004, 0.0557], ["Ga", 0.5003, 0.8335, 0.0558], ["Ga", 0.5008, 0.3337, 0.0553], ["Ga", 0.6666, 0.6664, 0.0555], ["Ga", 0.8347, 0.9999, 0.0552], ["Ga", 0.6667, 0.167, 0.0556], ["Ga", 0.8309, 0.5, 0.0562], ["Ga", 0.9975, 0.8311, 0.0574], ["Ga", 0.0, 0.3317, 0.0561], ["N", 0.0, 0.5, 0.0698], ["N", 0.1667, 0.8333, 0.0698], ["N", 0.0, 0.0, 0.0698], ["N", 0.1667, 0.3333, 0.0698], ["N", 0.3333, 0.6667, 0.0698], ["N", 0.3333, 0.1667, 0.0698], ["N", 0.5, 0.5, 0.0698], ["N", 0.6667, 0.8333, 0.0698], ["N", 0.5, 0.0, 0.0698], ["N", 0.6667, 0.3333, 0.0698], ["N", 0.8333, 0.6667, 0.0698], ["N", 0.8333, 0.1667, 0.0698], ["Ga", 0.0, 0.5, 0.112], ["Ga", 0.1667, 0.8333, 0.112], ["Ga", 0.0, 0.0, 0.112], ["Ga", 0.1667, 0.3333, 0.112], ["Ga", 0.3333, 0.6667, 0.112], ["Ga", 0.3333, 0.1667, 0.112], ["Ga", 0.5, 0.5, 0.112], ["Ga", 0.6667, 0.8333, 0.112], ["Ga", 0.5, 0.0, 0.112], ["Ga", 0.6667, 0.3333, 0.112], ["Ga", 0.8333, 0.6667, 0.112], ["Ga", 0.8333, 0.1667, 0.112], ["N", 0.1667, 0.6667, 0.1258], ["N", 0.3333, 1.0, 0.1258], ["N", 0.1667, 0.1667, 0.1258], ["N", 0.3333, 0.5, 0.1258], ["N", 0.5, 0.8333, 0.1258], ["N", 0.5, 0.3333, 0.1258], ["N", 0.6667, 0.6667, 0.1258], ["N", 0.8333, 1.0, 0.1258], ["N", 0.6667, 0.1667, 0.1258], ["N", 0.8333, 0.5, 0.1258], ["N", 0.0, 0.8333, 0.1258], ["N", 1.0, 0.3333, 0.1258], ["Ga", 0.1667, 0.6667, 0.1681], ["Ga", 0.3333, 1.0, 0.1681], ["Ga", 0.1667, 0.1667, 0.1681], ["Ga", 0.3333, 0.5, 0.1681], ["Ga", 0.5, 0.8333, 0.1681], ["Ga", 0.5, 0.3333, 0.1681], ["Ga", 0.6667, 0.6667, 0.1681], ["Ga", 0.8333, 1.0, 0.1681], ["Ga", 0.6667, 0.1667, 0.1681], ["Ga", 0.8333, 0.5, 0.1681], ["Ga", 0.0, 0.8333, 0.1681], ["Ga", 1.0, 0.3333, 0.1681], ["N", 0.0, 0.5, 0.1819], ["N", 0.1667, 0.8333, 0.1819], ["N", 0.0, 0.0, 0.1819], ["N", 0.1667, 0.3333, 0.1819], ["N", 0.3333, 0.6667, 0.1819], ["N", 0.3333, 0.1667, 0.1819], ["N", 0.5, 0.5, 0.1819], ["N", 0.6667, 0.8333, 0.1819], ["N", 0.5, 0.0, 0.1819], ["N", 0.6667, 0.3333, 0.1819], ["N", 0.8333, 0.6667, 0.1819], ["N", 0.8333, 0.1667, 0.1819], ["Ga", 0.0, 0.5, 0.2241], ["Ga", 0.1667, 0.8333, 0.2241], ["Ga", 0.0, 0.0, 0.2241], ["Ga", 0.1667, 0.3333, 0.2241], ["Ga", 0.3333, 0.6667, 0.2241], ["Ga", 0.3333, 0.1667, 0.2241], ["Ga", 0.5, 0.5, 0.2241], ["Ga", 0.6667, 0.8333, 0.2241], ["Ga", 0.5, 0.0, 0.2241], ["Ga", 0.6667, 0.3333, 0.2241], ["Ga", 0.8333, 0.6667, 0.2241], ["Ga", 0.8333, 0.1667, 0.2241], ["N", 0.1667, 0.6667, 0.2379], ["N", 0.3333, 1.0, 0.2379], ["N", 0.1667, 0.1667, 0.2379], ["N", 0.3333, 0.5, 0.2379], ["N", 0.5, 0.8333, 0.2379], ["N", 0.5, 0.3333, 0.2379], ["N", 0.6667, 0.6667, 0.2379], ["N", 0.8333, 1.0, 0.2379], ["N", 0.6667, 0.1667, 0.2379], ["N", 0.8333, 0.5, 0.2379], ["N", 0.0, 0.8333, 0.2379], ["N", 1.0, 0.3333, 0.2379], ["H", 0.3333, 1.0, 0.2599], ["H", 0.1667, 0.1667, 0.2599], ["H", 0.3333, 0.5, 0.2599], ["H", 0.5, 0.8333, 0.2599], ["H", 0.6667, 0.6667, 0.2599], ["H", 0.6667, 0.1667, 0.2599], ["H", 0.8333, 0.5, 0.2599], ["H", 0.0, 0.8333, 0.2599], ["H", 1.0, 0.3333, 0.2599], ["O", 0.818, 0.6443, 0.9596], ["O", 0.0433, 0.769, 0.9025], ["O", 0.9161, 0.6071, 0.8553], ["Sc", 0.5039, 0.9942, 0.7256], ["Sc", 0.5274, 0.6745, 0.9363], ["Ga", 0.3412, 0.0816, 0.8237], ["Sc", 0.231, 0.8885, 0.8776], ["O", 0.343, 0.6553, 0.9593], ["O", 0.275, 0.3431, 0.7826], ["O", 0.6305, 0.1818, 0.7438], ["Sc", 0.669, 0.7019, 0.8281], ["Ga", 0.4766, 0.8077, 0.8762], ["O", 0.4563, 0.8218, 0.7491], ["Ga", 0.7884, 0.0177, 0.7803], ["O", 0.5066, 0.1773, 0.6905], ["O", 0.371, 0.548, 0.7429], ["O", 0.9618, 0.0836, 0.7974], ["Sc", 0.3322, 0.9927, 0.6689], ["Ga", 0.9942, 0.7309, 0.8242], ["O", 0.002, 0.176, 0.6893], ["O", 0.1539, 0.1527, 0.9164], ["O", 0.6557, 0.8424, 0.9614], ["O", 0.2894, 0.9817, 0.9164], ["O", 0.49, 0.6723, 0.8569], ["O", 0.5747, 0.9652, 0.8537], ["Sc", 0.9999, 0.0081, 0.8353], ["O", 0.3754, 0.1882, 0.9595], ["O", 0.4203, 0.9974, 0.8015], ["O", 0.5438, 0.838, 0.9118], ["O", 0.8258, 0.6837, 0.8056], ["O", 0.9986, 0.0037, 0.647], ["O", 0.6337, 0.5286, 0.8525], ["Ga", 0.6563, 0.6568, 0.6728], ["O", 0.4958, 0.9998, 0.6435], ["Ga", 0.212, 0.5006, 0.9388], ["Ga", 0.8289, 0.8322, 0.7338], ["O", 0.6527, 0.6373, 0.9077], ["O", 0.3454, 0.5033, 0.9129], ["Sc", 0.5176, 0.6909, 0.7688], ["Sc", 0.3603, 0.3643, 0.7394], ["O", 0.5392, 0.373, 0.7513], ["O", 0.3679, 0.8533, 0.6934], ["Sc", 0.7414, 0.4426, 0.8385], ["Sc", 0.4774, 0.489, 0.8795], ["O", 0.4967, 0.6614, 0.6881], ["Ga", 0.1783, 0.9895, 0.732], ["O", 0.692, 0.3382, 0.9589], ["O", 0.5065, 0.4975, 0.9595], ["O", 0.8776, 0.198, 0.9032], ["Sc", 0.656, 0.9989, 0.9383], ["Sc", 0.6684, 0.173, 0.6673], ["Ga", 0.4501, 0.1053, 0.9355], ["O", 0.3218, 0.9718, 0.7455], ["O", 0.1656, 0.857, 0.6443], ["O", 0.0452, 0.484, 0.9295], ["O", 0.1776, 0.342, 0.6457], ["Sc", 0.845, 0.7454, 0.8871], ["O", 0.1831, 0.0753, 0.8101], ["O", 0.1072, 0.9443, 0.9714], ["O", 0.6873, 0.6827, 0.7519], ["Sc", 0.9997, 0.8307, 0.6692], ["Sc", 0.3032, 0.6563, 0.7192], ["O", 0.8242, 0.6716, 0.6454], ["O", 0.0647, 0.4568, 0.8619], ["Sc", 0.5944, 0.2108, 0.7843], ["O", 0.3807, 0.7252, 0.8064], ["O", 0.4736, 0.2653, 0.8154], ["O", 0.6868, 0.0935, 0.7957], ["Sc", 0.0975, 0.9477, 0.9288], ["O", 0.828, 0.8415, 0.8523], ["Ga", 0.7124, 0.5479, 0.7741], ["Sc", 0.3308, 0.3164, 0.9345], ["Sc", 0.5002, 0.828, 0.6659], ["Ga", 0.4041, 0.3874, 0.8117], ["O", 0.124, 0.7334, 0.8018], ["O", 0.1573, 0.6702, 0.7422], ["O", 0.8155, 0.82, 0.6926], ["O", 0.8188, 0.3425, 0.6909], ["O", 0.4978, 0.4958, 0.6457], ["O", 0.6531, 0.0058, 0.6901], ["Sc", 0.8375, 0.5064, 0.6664], ["Sc", 0.0112, 0.3544, 0.6735], ["O", 0.9135, 0.9244, 0.9098], ["Sc", 0.1668, 0.1767, 0.6722], ["O", 0.8164, 0.4663, 0.9072], ["O", 0.3402, 0.1754, 0.646], ["O", 0.3263, 0.4207, 0.844], ["O", 0.6764, 0.8348, 0.6459], ["Ga", 0.1378, 0.1609, 0.781], ["O", 0.1937, 0.4975, 0.6912], ["O", 0.546, 0.554, 0.7968], ["O", 0.5019, 0.0053, 0.9609], ["O", 0.8101, 0.9809, 0.7435], ["O", 0.6575, 0.8487, 0.8003], ["O", 0.4859, 0.3521, 0.908], ["O", 0.7491, 0.2678, 0.8552], ["O", 0.6527, 0.4871, 0.6884], ["Ga", 0.986, 0.1109, 0.9003], ["O", 0.347, 0.3406, 0.6915], ["O", 0.3536, 0.6581, 0.6431], ["O", 0.3984, 0.0698, 0.861], ["O", 0.9789, 0.4781, 0.644], ["O", 0.9764, 0.6651, 0.6919], ["O", 0.8188, 0.1646, 0.9596], ["O", 0.0954, 0.8933, 0.8488], ["Ga", 0.3391, 0.5045, 0.6672], ["O", 0.1863, 0.3469, 0.9604], ["Sc", 0.8351, 0.3223, 0.9317], ["Ga", 0.9226, 0.2753, 0.8648], ["Ga", 0.994, 0.6615, 0.7318], ["Sc", 0.28, 0.8066, 0.7763], ["O", 0.9941, 0.1523, 0.8604], ["Ga", 0.5392, 0.923, 0.8136], ["Sc", 0.8304, 0.0084, 0.6738], ["O", 0.2814, 0.7357, 0.8713], ["O", 0.6539, 0.3337, 0.6438], ["Sc", 0.677, 0.4915, 0.9345], ["O", 0.1698, 0.9998, 0.6917], ["O", 0.8316, 0.1659, 0.6457], ["O", 0.6023, 0.1366, 0.9112], ["O", 0.8239, 0.5258, 0.7442], ["Ga", 0.5838, 0.1244, 0.871], ["Ga", 0.4943, 0.3335, 0.6679], ["O", 0.0014, 0.8362, 0.7403], ["Sc", 0.2805, 0.5799, 0.8411], ["Sc", 0.671, 0.3565, 0.7227], ["O", 0.1858, 0.1515, 0.7433], ["O", 0.7308, 0.4077, 0.7967], ["Sc", 0.0111, 0.5729, 0.8914]]}, "definitions": "The barrier for holes is the channel's valence edge less the insulator's, and that for electrons is the insulator's conduction edge less the channel's. By our own rule, the glass's valence edge passes over one filled level for every 20 anions, which in oxides usually puts it 0.2 to 0.7 eV under the highest, and with nitrogen can put it further. Its conduction edge passes over up to as many empty levels that are spread over fewer than ten atoms.", "run_times": ["r²SCAN and HSE06 on the channel's crystal (4 atoms): 11 s on 16 vCPUs (Intel Xeon).", "melt, quench and vibrations of the glass with PET-MAD, 6 runs (115 atoms): 1,354 to 2,599 s each on 4 vCPUs (AMD EPYC, Intel Xeon).", "r²SCAN relaxation of the glass in the DFT code, 6 runs (115 atoms): 100 to 635 s each on 16 vCPUs (AMD EPYC, Intel Xeon).", "levels of the glass in the DFT code, once with HSE06 and twice with dielectric-dependent PBE0, 6 runs (115 atoms): 388 to 642 s each on 16 vCPUs (AMD EPYC).", "melt and quench of the insulator on the channel with PET-MAD, 10 runs (297 atoms): 1,052 to 3,020 s each on 16 vCPUs (AMD EPYC, Intel Xeon).", "r²SCAN relaxation of the stack in the DFT code, 10 runs (387 atoms): 368 to 749 s each on 16 vCPUs (AMD EPYC, Intel Xeon)."]}